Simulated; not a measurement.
{"formula": "Pt5AlSb", "space_group": "P4/mmm", "property": "relaxed structure and formation energy", "method": {"name": "r²SCAN", "program": "our DFT code", "known_error": "On alloys and other crystals with few anions or none in our tests, it missed measured formation enthalpies by 0.05 eV per atom and volumes by 1.5% on average. Its competing phases and elements may have used any of our builds. Put on one zero, their energies agreed within 0.13 meV per atom in nine of ten, but about one magnetic run in fifty ended in another state."}, "notes": ["A learned potential took the relaxation's first steps, and DFT finished it. No distortion of lower symmetry was looked for, except any that an order of spins or orbitals brings, so the crystal may be unstable against one.", "The values with spin–orbit coupling rest on a further run, with no atom moved. All the others leave it out. In our tests on six compounds, our DFT code and VASP differed by 0.01 eV per atom on average in the coupling's effect on the formation energy.", "The hull is built from a list of measured and predicted phases of these elements, in the same method. Most of those were relaxed by a learned potential and then loosely by DFT, which in a few left the potential's cell as it was.", "In our tests the cohesive energies of 22 transition metals missed by 0.4 eV per atom on average, and a compound carries its elements' errors in proportion.", "The states at the Fermi level are averaged over about 0.1 eV.", "A label such as Pt1 counts that element's sites, in the structure's order.", "The formation energy is relative to fcc Pt, fcc Al and rhombohedral Sb.", "Our list of phases has no other structure of this formula, so none was compared."], "structure": {"cell": {"a": 3.963, "c": 7.435}, "sites": [["Pt", "1a", 0, 0, 0], ["Pt", "4i", 0, 0.5, 0.2539], ["Al", "1c", 0.5, 0.5, 0], ["Sb", "1b", 0, 0, 0.5]], "relaxed_in": "r²SCAN", "before_relaxation": {"source": "a calculated one, made by putting other elements into a structure from the Materials Project or the Crystallography Open Database and relaxing it with the learned potential PET-OMat", "space_group": "P4/mmm", "cell": {"a": 3.982, "c": 7.542}, "sites": [["Pt", "1a", 0, 0, 0], ["Pt", "4i", 0, 0.5, 0.2527], ["Al", "1c", 0.5, 0.5, 0], ["Sb", "1b", 0, 0, 0.5]]}}, "values": {"formation_energy_eV_per_atom": -0.571, "energy_above_hull_meV_per_atom": 0, "cohesive_energy_eV_per_atom": 5.51, "band_gap_eV": 0.0, "states_at_fermi_level_per_eV_per_atom": 0.16, "unenhanced_sommerfeld_coefficient_mJ_per_K2_per_mol_of_atoms": 0.37, "density_g_per_cm3": 15.98, "volume_Å3_per_atom": 16.68, "magnetic_order": "none", "formation_energy_with_spin_orbit_eV_per_atom": -0.529, "band_gap_with_spin_orbit_eV": 0.0, "states_at_fermi_level_with_spin_orbit_per_eV_per_atom": 0.18, "dimensions_of_bonding": 3, "is_polar": false, "nearest_neighbours_Å": {"Pt–Sb": 2.7, "Pt–Al": 2.74, "Pt–Pt": 2.74}, "neighbours": {"Pt1": "8 Pt at 2.74 Å and 4 Al at 2.80 Å [cuboctahedron]", "Pt2": "2 Sb at 2.70 Å, 6 Pt (2 at 2.74 and 4 at 2.80 Å) and 2 Al at 2.74 Å", "Al": "12 Pt (8 at 2.74 and 4 at 2.80 Å) [cuboctahedron]", "Sb": "8 Pt at 2.70 Å [distorted cube]"}, "shortest_distances_of_other_pairs_Å": {"Al–Al": 3.96, "Sb–Sb": 3.96}, "lowest_mixture_of_other_formulas": [{"formula": "Pt3Al", "space_group": "P4/mbm", "share_of_atoms": 0.571, "formation_energy_eV_per_atom": -0.736, "structure_is_from": "the Materials Project"}, {"formula": "Pt5Sb2", "space_group": "Cmcm", "share_of_atoms": 0.25, "formation_energy_eV_per_atom": -0.302, "structure_is_by_analogy": true}, {"formula": "Pt3Sb2", "space_group": "R32", "share_of_atoms": 0.179, "formation_energy_eV_per_atom": -0.387, "structure_is_from": "our own calculations"}], "energy_above_that_mixture_meV_per_atom": -6}, "notes_on_the_results": {"notes": ["The relaxed crystal is itself among the listed phases, one built by analogy with a form of Pt₅AlAs.", "No lower state came from starting with parallel spins.", "Its electrons could fill whole bands, but these overlap the next by at least 1.13 eV."]}, "run_times": {"relaxation_and_ground_state": ["The learned potential PET-MAD, first guess at the structure, which DFT may not use (7 atoms): 14 s on 4 vCPUs (Intel Xeon).", "Our DFT code, r²SCAN single point, 5 runs (7 atoms): from 7 s (72 k-points, spin-polarised) to 13 s (810 k-points) on 4 vCPUs (AMD EPYC), summing to 44 s.", "Our DFT code, r²SCAN relaxation (7 atoms, 384 k-points, 4 steps): 15 s on 4 vCPUs (AMD EPYC).", "Our DFT code, r²SCAN relaxation (7 atoms, 810 k-points, 4 steps): 9 s on 16 vCPUs (AMD EPYC).", "Our DFT code, r²SCAN single point with band energies (7 atoms, 384 k-points, bands at 175 k-points): 12 s on 4 vCPUs (AMD EPYC).", "Our DFT code, r²SCAN single point with density of states (7 atoms, 144 k-points, 1,152-point k-mesh for the density of states): 12 s on 4 vCPUs (AMD EPYC).", "Our DFT code, r²SCAN+SOC single point with density of states (7 atoms, 144 k-points, 1,152-point k-mesh for the density of states): 15 s on 16 vCPUs (AMD EPYC).", "Together these used 13 vCPU-minutes."]}}